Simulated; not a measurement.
{"formula": "Zr4CuGe", "space_group": "I422", "property": "Bader charges", "method": {"name": "r²SCAN, with Bader's analysis of the density", "program": "our DFT code", "known_error": "In our tests on over 100 crystals, our DFT code's and VASP's mean charges of an element differed by 0.01 e in the median, and by about 0.3 e at most, in perchlorates, where our DFT code's match a calculation with all the electrons."}, "notes": ["A Bader charge is not an oxidation state: in a salt it's usually smaller, and in an alloy it also counts how the atoms share the space.", "Our own script averages the atoms' charges, and gives any maximum of the density on a bond between two like atoms of a non-metal or metalloid to those atoms.", "Electrons between the atoms, as in an electride, count as an atom's unless the density has a maximum there."], "values": {"mean_charges_e": {"Zr": 0.75, "Cu": -1.28, "Ge": -1.72}, "mean_basin_volumes_Å3": {"Zr": 19.1, "Cu": 18.8, "Ge": 22.8}}, "structure": {"cell": {"a": 6.588, "c": 5.432}, "sites": [["Zr", "8j", 0.1566, 0.6566, 0.25], ["Cu", "2a", 0, 0, 0], ["Ge", "2b", 0, 0, 0.5]], "relaxed_in": "r²SCAN", "starting_structure": "a calculated one from the Alexandria database"}, "ground_state": {"method": "r²SCAN", "program": "our DFT code", "energy_above_hull_meV_per_atom": 28, "magnetic_order": "none"}, "run_times": {"this_property": ["Our DFT code, r²SCAN single point with Bader charges (6 atoms, 9×9×9 k-mesh): 25 s on 4 vCPUs (AMD EPYC)."]}}